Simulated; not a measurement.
{"formula": "Fr2Pd3NpS6", "space_group": "Fmmm", "property": "electric field gradients and quadrupole couplings", "method": {"name": "r²SCAN+rVV10", "program": "dft", "known_error": "In our tests on 74 crystals, none a known magnet or with a U, 83 quadrupole couplings lay typically 10% from the measured ones, but small ones can be far off, and in four salts with nearly degenerate d orbitals Fe's Mössbauer splittings were mostly 1.6 to 3 times too large."}, "notes": ["The gradients are for atoms at rest. Vzz is the tensor's principal value of largest size. A coupling is the size of eQVzz/h, for the isotope's tabulated quadrupole moment Q (Stone, IAEA, INDC(NDS)-0833, 2021). A site's number counts its element's sites in the structure's order.", "Spin–orbit coupling is left out, which can move the gradients at and beside Np. In our tests it moved some heavy elements' by next to nothing, and Bi's in Bi₂Se₃ by over half.", "We haven't compared a gradient at Fr1 and Fr2 with measurement, so the known error doesn't cover it.", "The gradients are those of the magnetic state, whose order, uneven filling of the orbitals or slight distortion can give a site a gradient or an asymmetry that the structure's symmetry forbids. Where it makes a site's atoms differ, the largest is given. An NQR line leaves out the hyperfine field of that order, which would split it.", "The remaining notes are on the crystal's structure and ground state.", "Nearly all the compounds of Fr from which the hull is built are copies of like elements' compounds, so a missing competing phase is likelier than usual.", "A partly filled 5f shell has several states in r²SCAN, and a calculation can end in one that is up to 0.1 eV per atom above the lowest, with another gap and another ranking of the magnetic orders.", "The ground state's moments on neptunium are the spins alone, without the orbital moments that spin–orbit coupling brings. The real moments on neptunium, and their order, may be quite different, or they may vanish.", "r²SCAN puts the filled 5f levels of neptunium too high and the empty ones too low, so the real gap may be much wider than r²SCAN's.", "With spin–orbit coupling a gap in r²SCAN+rVV10 is usually too narrow, so it needn't be nearer the real one than the gap without.", "r²SCAN+rVV10 can choose the wrong magnetic order, or give one to a crystal that really has none."], "caution": "Some of these results are doubtful; see the notes after them.", "values": {"sites": {"Fr1": {"Vzz_1e21_V_per_m2": -9.03, "asymmetry": 0.96}, "Fr2": {"Vzz_1e21_V_per_m2": -5.03, "asymmetry": 0.52}, "Pd1": {"Vzz_1e21_V_per_m2": null}, "Pd2": {"Vzz_1e21_V_per_m2": null}, "Np": {"Vzz_1e21_V_per_m2": null}, "S1": {"Vzz_1e21_V_per_m2": -10.6, "asymmetry": 0.1, "Vzz_axis": "at 82° to its shortest bond (to Pd)", "isotope": "33S", "quadrupole_coupling_size_MHz": 17.7, "highest_NQR_line_MHz": 8.87}, "S2": {"Vzz_1e21_V_per_m2": -10.9, "asymmetry": 0.06, "Vzz_axis": "at 81° to its shortest bond (to Pd)", "isotope": "33S", "quadrupole_coupling_size_MHz": 18.3, "highest_NQR_line_MHz": 9.16}}}, "structure": {"cell": {"a": 9.779, "b": 15.505, "c": 16.872}, "sites": [["Fr", "8f", 0.25, 0.25, 0.25], ["Fr", "8h", 0, 0.2049, 0], ["Pd", "8g", 0.3226, 0, 0], ["Pd", "16n", 0.1613, 0, 0.1591], ["Np", "8i", 0, 0, 0.3366], ["S", "16m", 0, 0.1009, 0.2035], ["S", "32p", 0.1935, 0.1047, 0.3995]], "relaxed_in": "r²SCAN+rVV10", "starting_structure": "a guess, made by putting other elements into another crystal's structure, with its cell estimated from like compounds, by learned potentials and a fit to DFT's volumes"}, "ground_state": {"method": "r²SCAN+rVV10", "program": "dft", "energy_above_hull_meV_per_atom": 0, "magnetic_order": "antiferromagnetic"}, "notes_on_the_results": {"notes": ["In 10²¹ V/m², Vzz comes out as +2.53 (asymmetry 0.92) at Pd1 and −3.47 (asymmetry 0.79) at Pd2. That isn't given as a value, since it's what is left of large parts that cancel, on which our codes have disagreed.", "In 10²¹ V/m², Vzz comes out as −15.4 (asymmetry 0.01) at Np. That isn't given as a value, since the f shell may be partly filled, and this calculation can't be relied on for which of its orbitals are filled.", "By Löwdin's projections, S1's p orbital along the axis of Vzz holds 1.69 electrons, and the two across it 1.48 each on average; S2's p orbital along the axis of Vzz holds 1.69 electrons, and the two across it 1.48 each on average. These counts move charge from anions to cations, so they compare only between sites with like neighbours, and to about 0.03 electron. In our tests such counts followed large changes of a gradient, but not always those of about 10%.", "Where the asymmetry is near 1, Vzz's sign and axis say little.", "The remaining notes are on the crystal's structure and ground state.", "The ground state's band edges weren't searched for again with spin–orbit coupling, so its gap with that may be too wide."]}, "run_times": {"this_property": ["r²SCAN+rVV10 single point with electric field gradients (24 atoms, 4×4×4 k-mesh, spin-polarised): 4.8 min on 16 vCPUs (Intel Xeon).", "r²SCAN+rVV10 single point (24 atoms, 4×4×4 k-mesh, spin-polarised): 3.9 min on 16 vCPUs (Intel Xeon).", "Together these used 2.3 vCPU-hours."]}}